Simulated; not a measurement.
{"formula": "BaBiCuTe3", "space_group": "P2_1/m", "property": "orbital make-up of the electronic states", "method": {"name": "r²SCAN+rVV10, with Löwdin's projections of the states", "program": "our DFT code", "known_error": "In our tests on 61 crystals, our DFT code and VASP agreed within 0.05 eV on a centre and 1 point on a share nine times in ten, but another choice of orbitals often changes a share by 10 to 60% of itself, and typically moves a centre by 0.1 eV, or by 0.3 for an early metal's d and 0.7 for a metal's p."}, "notes": ["Our DFT code projects the states on free atoms' orbitals, made orthogonal by Löwdin's method, and our own script averages over energy, so counts and shares are approximate.", "A shell's centre is the mean energy of the middle 80% of its filled states, over all its element's atoms, and its marks are the means around their 10% and 90% points. Its count includes its share of the bonds, so a formally empty shell has one too.", "Energies are from the valence-band top, and states are counted down to −12 eV, or −17 for Ba 5p, Bi 6s, Bi 6p, Te 5s and Te 5p. A shell may have gaps between its marks, so its centre is a mean and needn't be a level. Weight in a distant band can pull a mark far out, and the centre too.", "The shares of the highest filled and the lowest empty state are means over any states that are degenerate with them. Those within 0.3 eV can differ, since a flatter band nearby can outweigh that state.", "The rest of the states lies in shells that aren't named, such as most elements' outer s, or in no orbital, as between the atoms. Most metals' empty p shells aren't projected on, so their neighbours' counts and shares take in part of that weight.", "The empty d shell of Ba is projected on for the shares, and not for the counts.", "The d shell of Ba is wide enough to take in part of the neighbours' states, so its weight in the filled states can be too high.", "These states are calculated without spin–orbit coupling, which would split Ba 5p, Bi 6p and Te 5p, and could mix or swap the make-up of the band edges.", "The remaining notes are on the crystal's structure and ground state.", "The ground state's two gaps alone don't show whether spin–orbit coupling has inverted the bands.", "r²SCAN+rVV10 puts Cu's and Ag's filled d levels too high, so such a compound's gap is typically 0.6 to 1.1 eV too narrow, and can close.", "With spin–orbit coupling a gap in r²SCAN+rVV10 is usually too narrow, unless the bands are inverted, so it needn't be nearer the real one than the gap without."], "values": {"filled_shells": {"Ba 5p": {"electrons_per_atom": 6.0, "centre_eV": -13.89, "lower_mark_eV": -14.1, "upper_mark_eV": -13.2}, "Bi 6s": {"electrons_per_atom": 2.0, "centre_eV": -11.22, "lower_mark_eV": -13.2, "upper_mark_eV": -4.6}, "Bi 6p": {"electrons_per_atom": 2.5, "centre_eV": null, "lower_mark_eV": null, "upper_mark_eV": -2.5}, "Cu 3d": {"electrons_per_atom": 9.9, "centre_eV": -2.16, "lower_mark_eV": -3.3, "upper_mark_eV": -1.0}, "Te 5s": {"electrons_per_atom": 1.8, "centre_eV": -11.13, "lower_mark_eV": -12.7, "upper_mark_eV": -8.7}, "Te 5p": {"electrons_per_atom": 4.8, "centre_eV": -2.69, "lower_mark_eV": -4.7, "upper_mark_eV": -1.0}}, "shares_within_0.3_eV_of_the_valence_band_top_percent": {"Te 5p": 56, "Cu 3d": 36, "Ba 5d": 6, "the rest": 2}, "shares_within_0.3_eV_of_the_conduction_band_bottom_percent": {"Bi 6p": 53, "Te 5p": 16, "Ba 5d": 12, "Te 5s": 9, "Cu 3d": 1, "the rest": 9}, "shares_of_the_highest_filled_state_percent": {"Te 5p": 59, "Cu 3d": 35, "Ba 5d": 5, "the rest": 1}, "shares_of_the_lowest_empty_state_percent": {"Bi 6p": 59, "Te 5s": 14, "Te 5p": 10, "Ba 5d": 6, "the rest": 11}}, "structure": {"cell": {"a": 9.547, "b": 4.433, "c": 9.699, "beta": 103.61}, "sites": [["Ba", "2e", 0.1769, 0.25, 0.2478], ["Bi", "2e", 0.6645, 0.25, 0.1499], ["Cu", "2e", 0.0662, 0.25, 0.5709], ["Te", "2e", 0.1113, 0.25, 0.8649], ["Te", "2e", 0.5574, 0.25, 0.8187], ["Te", "2e", 0.7875, 0.25, 0.4751]], "relaxed_in": "r²SCAN+rVV10", "starting_structure": "a calculated one from the Alexandria database"}, "ground_state": {"method": "r²SCAN+rVV10", "program": "our DFT code", "energy_above_hull_meV_per_atom": 31, "magnetic_order": "none"}, "notes_on_the_results": {"notes": ["Part of Bi 6p lies far down, among the s bands, which pull its lower mark down to −10.0 eV, and can pull its centre too, which comes out at −4.43 eV, so neither is given as a value.", "The highest energy at which Ba 5p holds most of the states is −13.71 eV, and the next band begins 0.10 eV above that."]}, "run_times": {"this_property": ["Our DFT code, r²SCAN+rVV10 single point with density of states, 2 runs (12 atoms, 84 k-points, 468-point k-mesh for the density of states): 44 to 48 s each on 16 vCPUs (AMD EPYC).", "Of these, the runs added for the analysis of the shells (methods run: r²SCAN+rVV10) used 13 vCPU-minutes.", "Of these, the runs added for the analysis of the band edges (methods run: r²SCAN+rVV10) used 12 vCPU-minutes.", "A calculation may also rest on runs that weren't added for it."]}}